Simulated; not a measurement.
{"series": "A free film of a compound in the phase polar orthorhombic (Pca2₁) with (101) faces, 8 layers of cations thick, at its crystal's own lattice, with 2 × (H2O taken up) on each face of the cell", "what_changes": "the compound", "about": "These values are gathered from the members' own records, and the series may have further members that aren't given here. A pair of members is compared in the methods that have both. The methods disagree on it if two put it in opposite orders, each by more than any stated margin, and it's otherwise too close to tell if one is within that margin. Signs are counted likewise. A percentage is null where the mean size is within the margin. Agreement between methods doesn't show that they're right.", "quantities": [{"quantity": "the film's energy over the compound's usual crystal, against free H2O at 0 K, in meV per cation", "methods_and_checks": ["Single points, in VASP unless another code is named, on r²SCAN+rVV10 structures that the learned potential PET-MAD searched, at 0 K with static nuclei. One-shot HSE06 is HSE06's energy and levels on r²SCAN+rVV10's orbitals, without self-consistency. r²SCAN+rVV10's adsorption energies of water, with no vibrations, against 10 heats measured on oxides' powders: 39% off on average (our mark is 25%), and 10 are too large in size; the changes between them are 59% off (mark 50%), and 26 of 33 go the right way. This missed our marks. r²SCAN+rVV10's adsorption energies of water and ammonia, with no vibrations, against 6 from thermal desorption off single faces of TiO2 and MgO: 24% off on average (our mark is 25%), and 5 are too large in size; the changes between them are 40% off (mark 50%), and 6 of 6 go the right way. This met our marks. r²SCAN+rVV10's surface energies with water, against 7 measured on powders: 62% off on average (our mark is 25%), and 0 are too large in size; the changes between them are 92% off (mark 50%), and 13 of 17 go the right way. This missed our marks. A search with twice the effort, from another seed, found a lower form, by over 0.02 J/m², in 3 of 34 films with an ending or moved ions that keep their phase. The largest gain was 0.09 J/m², or 8% of their mean surface energy. The records give the forms so found, but a film with no such start may have missed as much."], "members": [{"member": "HfO2", "note": "A film that we count as having left this phase is 0.40 J/m² lower in r²SCAN+rVV10. Its faces have over 11 μC/cm² of uncancelled charge. Any faces with which it leaves its phase are passed over, so its faces needn't be those that it has at other thicknesses. The bare film that its change counts from is only metastable, 0.27 J/m² over one that has left the phase, in r²SCAN+rVV10.", "r²SCAN+rVV10": 221.5, "r²SCAN": 193.7, "PBEsol": 169.8, "LDA": 136.6, "one-shot HSE06": 194.5}, {"member": "ZrO2", "note": "A film that we count as having left this phase is 0.34 J/m² lower in r²SCAN+rVV10. Its faces have over 11 μC/cm² of uncancelled charge. Any faces with which it leaves its phase are passed over, so its faces needn't be those that it has at other thicknesses. It lies on another cut of the crystal than the one that breaks the fewest bonds, on which it ended higher or left its phase. Its cut leaves part of a rumpled layer on each face, so each of its layers here joins parts of two. Like films may lie on either cut, and a difference between them can be mainly due to that. The bare film that its change counts from lies on another cut of the crystal, so that change includes rearranging the film from one cut to the other. The bare film that its change counts from is only metastable, 0.24 J/m² over one that has left the phase, in r²SCAN+rVV10.", "r²SCAN+rVV10": 195.6, "r²SCAN": 168.3, "PBEsol": 170.9, "LDA": 144.6, "one-shot HSE06": 176.4}, {"member": "Hf0.5Zr0.5O2", "note": "A film that we count as having left this phase is 0.34 J/m² lower in r²SCAN+rVV10. Its faces have over 11 μC/cm² of uncancelled charge. Any faces with which it leaves its phase are passed over, so its faces needn't be those that it has at other thicknesses. The bare film that its change counts from is only metastable, 0.21 J/m² over one that has left the phase, in r²SCAN+rVV10.", "r²SCAN+rVV10": 196.8, "r²SCAN": 170.6, "PBEsol": 151.0, "LDA": 117.3, "one-shot HSE06": 174.6}], "agreement": {"margin": 3.0, "all methods": {"on_each_member's_sign": {"agree": 3, "disagree": 0}, "on_each_pair's_order": {"agree": 1, "disagree": 1, "too_close_to_tell": 1}}, "r²SCAN against r²SCAN+rVV10": {"on_each_member's_sign": {"agree": 3, "disagree": 0}, "on_each_pair's_order": {"agree": 2, "disagree": 0, "too_close_to_tell": 1}, "mean_difference": -27.1, "mean_absolute_difference_as_percent_of_the_mean_size": 13.2, "mean_absolute_difference_in_changes_between_members_as_percent_of_their_mean_size": 6.2}, "PBEsol against r²SCAN+rVV10": {"on_each_member's_sign": {"agree": 3, "disagree": 0}, "on_each_pair's_order": {"agree": 1, "disagree": 0, "too_close_to_tell": 2}, "mean_difference": -40.7, "mean_absolute_difference_as_percent_of_the_mean_size": 19.9, "mean_absolute_difference_in_changes_between_members_as_percent_of_their_mean_size": 104.2}, "LDA against r²SCAN+rVV10": {"on_each_member's_sign": {"agree": 3, "disagree": 0}, "on_each_pair's_order": {"agree": 1, "disagree": 1, "too_close_to_tell": 1}, "mean_difference": -71.8, "mean_absolute_difference_as_percent_of_the_mean_size": 35.1, "mean_absolute_difference_in_changes_between_members_as_percent_of_their_mean_size": 130.9}, "one-shot HSE06 against r²SCAN+rVV10": {"on_each_member's_sign": {"agree": 3, "disagree": 0}, "on_each_pair's_order": {"agree": 2, "disagree": 0, "too_close_to_tell": 1}, "mean_difference": -22.8, "mean_absolute_difference_as_percent_of_the_mean_size": 11.1, "mean_absolute_difference_in_changes_between_members_as_percent_of_their_mean_size": 30.1}}}, {"quantity": "the film's gap, in eV", "methods_and_checks": ["Single points, in VASP unless another code is named, on r²SCAN+rVV10 structures that the learned potential PET-MAD searched, at 0 K with static nuclei. One-shot HSE06 is HSE06's energy and levels on r²SCAN+rVV10's orbitals, without self-consistency. The crystals' ionisation energies in HSE06, one-shot or self-consistent, against 9 from photoemission on oxides and GaN: 7% off on average (our mark is 10%), and 3 are too large in size; the changes between them are 71% off (mark 50%), and 24 of 27 go the right way. This missed our marks. A search with twice the effort, from another seed, found a lower form, by over 0.02 J/m², in 3 of 34 films with an ending or moved ions that keep their phase. The largest gain was 0.09 J/m², or 8% of their mean surface energy. The records give the forms so found, but a film with no such start may have missed as much. With hydrogen on the faces, the levels depend on which of several nearly tied arrangements is lowest. In 33 of our first 94 watered films with several forms, those within 0.1 eV of each other differed by over 0.5 eV in the vacuum's step, and by up to 1.9 eV, or 30% of an ionisation energy. One-shot gaps are wider than self-consistent ones by 10% in TiO2, 32% in CeO2, and within 5% of them in our other compounds that had both."], "members": [{"member": "HfO2", "note": "A film that we count as having left this phase is 0.40 J/m² lower in r²SCAN+rVV10. Its faces have over 11 μC/cm² of uncancelled charge. Any faces with which it leaves its phase are passed over, so its faces needn't be those that it has at other thicknesses. The bare film that its change counts from is only metastable, 0.27 J/m² over one that has left the phase, in r²SCAN+rVV10.", "r²SCAN+rVV10": 3.03, "one-shot HSE06": 3.89}, {"member": "ZrO2", "note": "A film that we count as having left this phase is 0.34 J/m² lower in r²SCAN+rVV10. Its faces have over 11 μC/cm² of uncancelled charge. Any faces with which it leaves its phase are passed over, so its faces needn't be those that it has at other thicknesses. It lies on another cut of the crystal than the one that breaks the fewest bonds, on which it ended higher or left its phase. Its cut leaves part of a rumpled layer on each face, so each of its layers here joins parts of two. Like films may lie on either cut, and a difference between them can be mainly due to that. The bare film that its change counts from lies on another cut of the crystal, so that change includes rearranging the film from one cut to the other. The bare film that its change counts from is only metastable, 0.24 J/m² over one that has left the phase, in r²SCAN+rVV10.", "r²SCAN+rVV10": 3.08, "one-shot HSE06": 4.33}, {"member": "Hf0.5Zr0.5O2", "note": "A film that we count as having left this phase is 0.34 J/m² lower in r²SCAN+rVV10. Its faces have over 11 μC/cm² of uncancelled charge. Any faces with which it leaves its phase are passed over, so its faces needn't be those that it has at other thicknesses. The bare film that its change counts from is only metastable, 0.21 J/m² over one that has left the phase, in r²SCAN+rVV10.", "r²SCAN+rVV10": 3.3, "one-shot HSE06": 4.46}], "agreement": {"margin": 0.05, "one-shot HSE06 against r²SCAN+rVV10": {"on_each_member's_sign": {"agree": 3, "disagree": 0}, "on_each_pair's_order": {"agree": 2, "disagree": 0, "too_close_to_tell": 1}, "mean_difference": 1.09, "mean_absolute_difference_as_percent_of_the_mean_size": 34.8, "mean_absolute_difference_in_changes_between_members_as_percent_of_their_mean_size": 144.4}}}, {"quantity": "the energy of the change from the bare film, against free H2O at 0 K, in eV for each (H2O taken up)", "methods_and_checks": ["Single points, in VASP unless another code is named, on r²SCAN+rVV10 structures that the learned potential PET-MAD searched, at 0 K with static nuclei. One-shot HSE06 is HSE06's energy and levels on r²SCAN+rVV10's orbitals, without self-consistency. r²SCAN+rVV10's adsorption energies of water, with no vibrations, against 10 heats measured on oxides' powders: 39% off on average (our mark is 25%), and 10 are too large in size; the changes between them are 59% off (mark 50%), and 26 of 33 go the right way. This missed our marks. r²SCAN+rVV10's adsorption energies of water and ammonia, with no vibrations, against 6 from thermal desorption off single faces of TiO2 and MgO: 24% off on average (our mark is 25%), and 5 are too large in size; the changes between them are 40% off (mark 50%), and 6 of 6 go the right way. This met our marks. r²SCAN+rVV10's surface energies with water, against 7 measured on powders: 62% off on average (our mark is 25%), and 0 are too large in size; the changes between them are 92% off (mark 50%), and 13 of 17 go the right way. This missed our marks. A search with twice the effort, from another seed, found a lower form, by over 0.02 J/m², in 3 of 34 films with an ending or moved ions that keep their phase. The largest gain was 0.09 J/m², or 8% of their mean surface energy. The records give the forms so found, but a film with no such start may have missed as much."], "members": [{"member": "HfO2", "note": "A film that we count as having left this phase is 0.40 J/m² lower in r²SCAN+rVV10. Its faces have over 11 μC/cm² of uncancelled charge. Any faces with which it leaves its phase are passed over, so its faces needn't be those that it has at other thicknesses. The bare film that its change counts from is only metastable, 0.27 J/m² over one that has left the phase, in r²SCAN+rVV10.", "r²SCAN+rVV10": -1.985, "r²SCAN": -1.855, "PBEsol": -1.798, "LDA": -2.154, "one-shot HSE06": -1.703}, {"member": "ZrO2", "note": "A film that we count as having left this phase is 0.34 J/m² lower in r²SCAN+rVV10. Its faces have over 11 μC/cm² of uncancelled charge. Any faces with which it leaves its phase are passed over, so its faces needn't be those that it has at other thicknesses. It lies on another cut of the crystal than the one that breaks the fewest bonds, on which it ended higher or left its phase. Its cut leaves part of a rumpled layer on each face, so each of its layers here joins parts of two. Like films may lie on either cut, and a difference between them can be mainly due to that. The bare film that its change counts from lies on another cut of the crystal, so that change includes rearranging the film from one cut to the other. The bare film that its change counts from is only metastable, 0.24 J/m² over one that has left the phase, in r²SCAN+rVV10.", "r²SCAN+rVV10": -1.837, "r²SCAN": -1.727, "PBEsol": -1.59, "LDA": -1.923, "one-shot HSE06": -1.604}, {"member": "Hf0.5Zr0.5O2", "note": "A film that we count as having left this phase is 0.34 J/m² lower in r²SCAN+rVV10. Its faces have over 11 μC/cm² of uncancelled charge. Any faces with which it leaves its phase are passed over, so its faces needn't be those that it has at other thicknesses. The bare film that its change counts from is only metastable, 0.21 J/m² over one that has left the phase, in r²SCAN+rVV10.", "r²SCAN+rVV10": -1.902, "r²SCAN": -1.777, "PBEsol": -1.721, "LDA": -2.065, "one-shot HSE06": -1.637}], "agreement": {"margin": 0.03, "all methods": {"on_each_member's_sign": {"agree": 3, "disagree": 0}, "on_each_pair's_order": {"agree": 3, "disagree": 0}}, "r²SCAN against r²SCAN+rVV10": {"on_each_member's_sign": {"agree": 3, "disagree": 0}, "on_each_pair's_order": {"agree": 3, "disagree": 0}, "mean_difference": 0.122, "mean_absolute_difference_as_percent_of_the_mean_size": 6.4, "mean_absolute_difference_in_changes_between_members_as_percent_of_their_mean_size": 13.5}, "PBEsol against r²SCAN+rVV10": {"on_each_member's_sign": {"agree": 3, "disagree": 0}, "on_each_pair's_order": {"agree": 3, "disagree": 0}, "mean_difference": 0.205, "mean_absolute_difference_as_percent_of_the_mean_size": 10.7, "mean_absolute_difference_in_changes_between_members_as_percent_of_their_mean_size": 44.6}, "LDA against r²SCAN+rVV10": {"on_each_member's_sign": {"agree": 3, "disagree": 0}, "on_each_pair's_order": {"agree": 3, "disagree": 0}, "mean_difference": -0.139, "mean_absolute_difference_as_percent_of_the_mean_size": 7.3, "mean_absolute_difference_in_changes_between_members_as_percent_of_their_mean_size": 56.1}, "one-shot HSE06 against r²SCAN+rVV10": {"on_each_member's_sign": {"agree": 3, "disagree": 0}, "on_each_pair's_order": {"agree": 3, "disagree": 0}, "mean_difference": 0.26, "mean_absolute_difference_as_percent_of_the_mean_size": 13.6, "mean_absolute_difference_in_changes_between_members_as_percent_of_their_mean_size": 33.1}}}, {"quantity": "the vacuum's level beside the polarisation's negative face, over that beside its positive one, in eV", "methods_and_checks": ["Single points, in VASP unless another code is named, on r²SCAN+rVV10 structures that the learned potential PET-MAD searched, at 0 K with static nuclei. One-shot HSE06 is HSE06's energy and levels on r²SCAN+rVV10's orbitals, without self-consistency. It hasn't been checked against measurements. A search with twice the effort, from another seed, found a lower form, by over 0.02 J/m², in 3 of 34 films with an ending or moved ions that keep their phase. The largest gain was 0.09 J/m², or 8% of their mean surface energy. The records give the forms so found, but a film with no such start may have missed as much. With hydrogen on the faces, the levels depend on which of several nearly tied arrangements is lowest. In 33 of our first 94 watered films with several forms, those within 0.1 eV of each other differed by over 0.5 eV in the vacuum's step, and by up to 1.9 eV, or 30% of an ionisation energy."], "members": [{"member": "HfO2", "note": "A film that we count as having left this phase is 0.40 J/m² lower in r²SCAN+rVV10. Its faces have over 11 μC/cm² of uncancelled charge. Any faces with which it leaves its phase are passed over, so its faces needn't be those that it has at other thicknesses. The bare film that its change counts from is only metastable, 0.27 J/m² over one that has left the phase, in r²SCAN+rVV10.", "r²SCAN+rVV10": 2.58, "r²SCAN": 2.58, "PBEsol": 2.38, "LDA": 2.37}, {"member": "ZrO2", "note": "A film that we count as having left this phase is 0.34 J/m² lower in r²SCAN+rVV10. Its faces have over 11 μC/cm² of uncancelled charge. Any faces with which it leaves its phase are passed over, so its faces needn't be those that it has at other thicknesses. It lies on another cut of the crystal than the one that breaks the fewest bonds, on which it ended higher or left its phase. Its cut leaves part of a rumpled layer on each face, so each of its layers here joins parts of two. Like films may lie on either cut, and a difference between them can be mainly due to that. The bare film that its change counts from lies on another cut of the crystal, so that change includes rearranging the film from one cut to the other. The bare film that its change counts from is only metastable, 0.24 J/m² over one that has left the phase, in r²SCAN+rVV10.", "r²SCAN+rVV10": 2.46, "r²SCAN": 2.45, "PBEsol": 2.28, "LDA": 2.33}, {"member": "Hf0.5Zr0.5O2", "note": "A film that we count as having left this phase is 0.34 J/m² lower in r²SCAN+rVV10. Its faces have over 11 μC/cm² of uncancelled charge. Any faces with which it leaves its phase are passed over, so its faces needn't be those that it has at other thicknesses. The bare film that its change counts from is only metastable, 0.21 J/m² over one that has left the phase, in r²SCAN+rVV10.", "r²SCAN+rVV10": 2.2, "r²SCAN": 2.2, "PBEsol": 2.02, "LDA": 2.04}], "agreement": {"margin": 0.05, "all methods": {"on_each_member's_sign": {"agree": 3, "disagree": 0}, "on_each_pair's_order": {"agree": 2, "disagree": 0, "too_close_to_tell": 1}}, "r²SCAN against r²SCAN+rVV10": {"on_each_member's_sign": {"agree": 3, "disagree": 0}, "on_each_pair's_order": {"agree": 3, "disagree": 0}, "mean_difference": -0.00333, "mean_absolute_difference_as_percent_of_the_mean_size": 0.1, "mean_absolute_difference_in_changes_between_members_as_percent_of_their_mean_size": 2.6}, "PBEsol against r²SCAN+rVV10": {"on_each_member's_sign": {"agree": 3, "disagree": 0}, "on_each_pair's_order": {"agree": 3, "disagree": 0}, "mean_difference": -0.187, "mean_absolute_difference_as_percent_of_the_mean_size": 7.7, "mean_absolute_difference_in_changes_between_members_as_percent_of_their_mean_size": 5.3}, "LDA against r²SCAN+rVV10": {"on_each_member's_sign": {"agree": 3, "disagree": 0}, "on_each_pair's_order": {"agree": 2, "disagree": 0, "too_close_to_tell": 1}, "mean_difference": -0.167, "mean_absolute_difference_as_percent_of_the_mean_size": 6.9, "mean_absolute_difference_in_changes_between_members_as_percent_of_their_mean_size": 21.1}}}, {"quantity": "the polar shift in the film's middle, as a percentage of the crystal's", "methods_and_checks": ["Single points, in VASP unless another code is named, on r²SCAN+rVV10 structures that the learned potential PET-MAD searched, at 0 K with static nuclei. One-shot HSE06 is HSE06's energy and levels on r²SCAN+rVV10's orbitals, without self-consistency. It hasn't been checked against measurements. A search with twice the effort, from another seed, found a lower form, by over 0.02 J/m², in 3 of 34 films with an ending or moved ions that keep their phase. The largest gain was 0.09 J/m², or 8% of their mean surface energy. The records give the forms so found, but a film with no such start may have missed as much. With hydrogen on the faces, the levels depend on which of several nearly tied arrangements is lowest. In 33 of our first 94 watered films with several forms, those within 0.1 eV of each other differed by over 0.5 eV in the vacuum's step, and by up to 1.9 eV, or 30% of an ionisation energy."], "members": [{"member": "HfO2", "note": "A film that we count as having left this phase is 0.40 J/m² lower in r²SCAN+rVV10. Its faces have over 11 μC/cm² of uncancelled charge. Any faces with which it leaves its phase are passed over, so its faces needn't be those that it has at other thicknesses. The bare film that its change counts from is only metastable, 0.27 J/m² over one that has left the phase, in r²SCAN+rVV10.", "r²SCAN+rVV10": 51.0}, {"member": "ZrO2", "note": "A film that we count as having left this phase is 0.34 J/m² lower in r²SCAN+rVV10. Its faces have over 11 μC/cm² of uncancelled charge. Any faces with which it leaves its phase are passed over, so its faces needn't be those that it has at other thicknesses. It lies on another cut of the crystal than the one that breaks the fewest bonds, on which it ended higher or left its phase. Its cut leaves part of a rumpled layer on each face, so each of its layers here joins parts of two. Like films may lie on either cut, and a difference between them can be mainly due to that. The bare film that its change counts from lies on another cut of the crystal, so that change includes rearranging the film from one cut to the other. The bare film that its change counts from is only metastable, 0.24 J/m² over one that has left the phase, in r²SCAN+rVV10.", "r²SCAN+rVV10": 48.0}, {"member": "Hf0.5Zr0.5O2", "note": "A film that we count as having left this phase is 0.34 J/m² lower in r²SCAN+rVV10. Its faces have over 11 μC/cm² of uncancelled charge. Any faces with which it leaves its phase are passed over, so its faces needn't be those that it has at other thicknesses. The bare film that its change counts from is only metastable, 0.21 J/m² over one that has left the phase, in r²SCAN+rVV10.", "r²SCAN+rVV10": 51.0}]}]}